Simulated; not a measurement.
{"formula": "EuIn2Pb", "space_group": "P4/mmm", "property": "relaxed structure and formation energy", "method": {"name": "r²SCAN", "program": "our DFT code", "known_error": "On alloys and other crystals with few anions or none in our tests, it missed measured formation enthalpies by 0.05 eV per atom and volumes by 1.5% on average. Its competing phases and elements may have used any of our builds. Put on one zero, their energies agreed within 0.13 meV per atom in nine of ten, but about one magnetic run in fifty ended in another state."}, "notes": ["A learned potential took the relaxation's first steps, and DFT finished it. No distortion of lower symmetry was looked for, except any that an order of spins or orbitals brings, so the crystal may be unstable against one.", "The hull is built from a list of measured and predicted phases of these elements, in the same method. Most of those were relaxed by a learned potential and then loosely by DFT, which in a few left the potential's cell as it was.", "Without spin–orbit coupling, which lowers free atoms of Tl, Pb, Bi and Po, the cohesive energy is too high.", "The states at the Fermi level are averaged over about 0.1 eV.", "Our list of phases has no other structure of this formula, so none was compared.", "r²SCAN puts Eu's filled 4f levels too high, which narrows the gap of a compound of divalent Eu or closes it, and its volume can be 5% too small.", "r²SCAN can choose the wrong magnetic order in a metal."], "values": {"formation_energy_eV_per_atom": -0.484, "energy_above_hull_meV_per_atom": 10, "cohesive_energy_eV_per_atom": 2.93, "band_gap_eV": 0.0, "states_at_fermi_level_per_eV_per_atom": 0.55, "unenhanced_sommerfeld_coefficient_mJ_per_K2_per_mol_of_atoms": 1.31, "density_g_per_cm3": 8.92, "volume_Å3_per_atom": 27.41, "magnetic_order": "antiferromagnetic", "kind_of_order_is_decided_in_this_method": true, "net_moment_μB_per_formula_unit": 0.0, "formation_energy_with_spin_orbit_eV_per_atom": -0.495, "band_gap_with_spin_orbit_eV": 0.0, "states_at_fermi_level_with_spin_orbit_per_eV_per_atom": 0.6, "dimensions_of_bonding": 3, "is_polar": false, "nearest_neighbours_Å": {"Eu–Pb": 3.32, "In–In": 3.32}, "neighbours": {"Eu": "4 Pb at 3.32 Å and 8 In at 3.42 Å [cuboctahedron]", "In": "4 In at 3.32 Å, 4 Eu at 3.42 Å and 4 Pb at 3.42 Å [cuboctahedron]", "Pb": "4 Eu at 3.32 Å and 8 In at 3.42 Å [cuboctahedron]"}, "lowest_mixture_of_other_formulas": [{"formula": "EuIn4", "space_group": "C2/m", "share_of_atoms": 0.417, "formation_energy_eV_per_atom": -0.405, "structure_is_from": "the Materials Project"}, {"formula": "EuPb3", "space_group": "Pm-3m", "share_of_atoms": 0.333, "formation_energy_eV_per_atom": -0.49, "structure_is_from": "the Materials Project"}, {"formula": "EuIn2", "space_group": "P6_3/mmc", "share_of_atoms": 0.25, "formation_energy_eV_per_atom": -0.647, "structure_is_from": "the Materials Project"}], "energy_above_that_mixture_meV_per_atom": 10}, "structure": {"cell": {"a": 4.7, "c": 4.963}, "sites": [["Eu", "1a", 0, 0, 0], ["In", "2e", 0, 0.5, 0.5], ["Pb", "1c", 0.5, 0.5, 0]], "relaxed_in": "r²SCAN", "before_relaxation": {"source": "a calculated one from the Alexandria database", "space_group": "P4/mmm", "cell": {"a": 4.75, "c": 4.947}, "sites": [["Eu", "1a", 0, 0, 0], ["In", "2e", 0, 0.5, 0.5], ["Pb", "1c", 0.5, 0.5, 0]]}}, "notes_on_the_results": {"notes": ["The values with spin–orbit coupling rest on a further run, with no atom moved and the spins started along c. All the others leave it out. In our tests on six compounds, our DFT code and VASP differed by 0.01 eV per atom on average in the coupling's effect on the formation energy. The coupling's change in the states at the Fermi level is only rough, above all near a band's edge, since its tetrahedra aren't corrected for the bands' curvature.", "The formation energy is relative to distorted bcc Eu (antiferromagnetic in r²SCAN), tetragonal In and fcc Pb.", "The relaxed crystal is itself among the listed phases, one from Alexandria."]}, "run_times": {"relaxation_and_ground_state": ["The learned potential PET-OMat, first guess at the structure, which DFT may not use (4 atoms): 8 s on 4 vCPUs (AMD EPYC).", "Our DFT code, r²SCAN single point, 8 runs (spin-polarised): from 8 s to 17 s (both of those: 8 atoms, 144 k-points, light settings) on 4 vCPUs, summing to 1.7 min.", "Our DFT code, r²SCAN single point (8 atoms, 384 k-points, spin-polarised): 34 s on 16 vCPUs (Intel Xeon).", "Our DFT code, r²SCAN relaxation (4 atoms, 320 k-points, spin-polarised, 5 steps): 18 s on 4 vCPUs (Intel Xeon).", "Our DFT code, r²SCAN relaxation, 2 runs (spin-polarised): 18 s (4 atoms, 1,800 k-points, 5 steps) and 18 s (8 atoms, 384 k-points, 4 steps) on 16 vCPUs (Intel Xeon).", "Our DFT code, r²SCAN single point with band energies (8 atoms, 384 k-points, bands at 189 k-points, spin-polarised): 30 s on 16 vCPUs (Intel Xeon).", "Our DFT code, r²SCAN single point with density of states (8 atoms, 90 k-points, 720-point k-mesh for the density of states, spin-polarised): 17 s on 16 vCPUs (Intel Xeon).", "Our DFT code, r²SCAN+SOC single point with density of states (8 atoms, 90 k-points, 720-point k-mesh for the density of states): 43 s on 16 vCPUs (Intel Xeon).", "Together these used 51 vCPU-minutes."]}}